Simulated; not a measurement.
{"formula": "Sr4P2O", "space_group": "Cmce", "property": "effective masses", "method": {"name": "r²SCAN+rVV10 without spin–orbit coupling or phonons, as the bare bands' conductivity masses, averaged over each edge's carriers at 300 K", "program": "The DFT code and BoltzTraP2 26.3.1", "known_error": "In our tests against HSE06 with spin–orbit coupling, r²SCAN's mean masses were 8% off for the electrons of 12 semiconductors and 13% off for the holes of nine, which were mostly too light."}, "notes": ["A carrier's mass is the harmonic mean over directions.", "The distance to the next band is the least at one k-point, among the states within 0.1 eV of the edge.", "Coordinates of k are in the reciprocal axes of the conventional cell.", "The remaining notes are on the crystal's structure and ground state.", "The gap in r²SCAN+rVV10 is typically 20 to 30% too narrow, by our tests."], "structure": {"cell": {"a": 6.746, "b": 15.853, "c": 6.839}, "sites": [["Sr", "8e", 0.25, 0.0085, 0.25], ["Sr", "8f", 0, 0.1749, 0.9674], ["P", "8f", 0, 0.1351, 0.5099], ["O", "4a", 0, 0, 0]], "relaxed_in": "r²SCAN+rVV10", "starting_structure": "a calculated one from the Alexandria database"}, "values": {"electron_mass_mₑ": 0.36, "electron_masses_by_direction_mₑ": {"along a": 0.27, "along c": 0.27, "along b": 1.0}, "electron_density_of_states_mass_mₑ": 0.41, "effective_density_of_conduction_states_at_300_K_per_cm3": 6.5e+18, "conduction_bottom_at": "zone-boundary point k = (0, 1, 0)", "distance_to_the_next_conduction_band_eV": 0.57, "hole_mass_mₑ": 1.4, "hole_masses_by_direction_mₑ": {"along b": 1.4, "along a": 1.5, "along c": 1.5}, "hole_density_of_states_mass_mₑ": 2.7, "effective_density_of_valence_states_at_300_K_per_cm3": 1.1e+20, "valence_top_at": "Γ", "distance_to_the_next_valence_band_eV": 0.0}, "ground_state": {"method": "r²SCAN+rVV10", "program": "dft", "energy_above_hull_meV_per_atom": 0, "magnetic_order": "none"}, "run_times": {"this_property": ["r²SCAN+rVV10 single point with band energies, 6 runs (14 atoms, 36 k-points): from 8 s (bands at 36 k-points) to 18 s (bands at 260 k-points) on 16 vCPUs (AMD EPYC), summing to 81 s.", "r²SCAN+rVV10 single point with band energies (14 atoms, 36 k-points, bands at 1 k-point): 13 s on 4 vCPUs (AMD EPYC).", "BoltzTraP2, band interpolation and Boltzmann transport (14 atoms, 4 bands, 717 irreducible k-points): 13 s on 4 vCPUs (AMD EPYC).", "Together these used 23 vCPU-minutes."]}}